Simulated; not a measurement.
{"series": "Na adatoms on metals' close-packed faces", "what_changes": "the substrate's metal", "about": "These values are gathered from the members' own records, and the series may have further members that aren't given here. A pair of members is compared in the methods that have both. The methods disagree on it if two put it in opposite orders, each by more than any stated margin, and it's otherwise too close to tell if one is within that margin. Signs are counted likewise. A percentage is null where the mean size is within the margin. Agreement between methods doesn't show that they're right.", "quantities": [{"quantity": "barrier for hopping, in the easiest direction, in eV", "methods_and_checks": ["Plane-wave PAW in the DFT code. Sites and paths were searched on a learned potential that was corrected to each member's first method, and were converged in every semilocal one, while any hybrid's values are single points. A barrier for hopping is the highest saddle on the lowest route that was found from the adatom's lowest site to a copy of it, less that site's energy. On flat faces, mostly of metals, r²SCAN+rVV10's barriers have a median error of 26% against 87 measurements, which misses our mark of 20%."], "members": [{"member": "Mg(0001)", "note": "Its own record lists a doubt.", "r²SCAN+rVV10": 0.006, "PBEsol": 0.006, "RPBE": 0.007}, {"member": "Al(111)", "r²SCAN+rVV10": 0.011, "PBEsol": 0.01, "RPBE": 0.011}, {"member": "Ti(0001)", "note": "Its own record lists a doubt.", "PBEsol": 0.003, "r²SCAN+rVV10": 0.006, "RPBE": 0.009}, {"member": "Co(0001)", "note": "Its own record lists a doubt.", "RPBE": 0.005, "r²SCAN+rVV10": 0.007}, {"member": "fcc Co(111)", "note": "Its own record lists a doubt.", "RPBE": 0.004, "r²SCAN+rVV10": 0.007}, {"member": "Ni(111)", "note": "Its own record lists a doubt.", "RPBE": 0.004, "r²SCAN+rVV10": 0.005}, {"member": "Cu(111)", "note": "Its own record lists a doubt.", "r²SCAN+rVV10": 0.006, "PBEsol": 0.006, "RPBE": 0.006}, {"member": "Zn(0001)", "note": "Its own record lists a doubt.", "r²SCAN+rVV10": 0.003, "PBEsol": 0.002, "RPBE": 0.0}, {"member": "Zr(0001)", "note": "Its own record lists a doubt.", "PBEsol": 0.007, "r²SCAN+rVV10": 0.022, "RPBE": 0.012}, {"member": "Ru(0001)", "note": "Its own record lists a doubt.", "r²SCAN+rVV10": 0.009, "PBEsol": 0.011, "RPBE": 0.01}, {"member": "Rh(111)", "note": "Its own record lists a doubt.", "PBEsol": 0.015, "r²SCAN+rVV10": 0.013, "RPBE": 0.014}, {"member": "Pd(111)", "note": "Its own record lists a doubt.", "PBEsol": 0.019, "r²SCAN+rVV10": 0.02, "RPBE": 0.019}, {"member": "Ag(111)", "r²SCAN+rVV10": 0.012, "PBEsol": 0.013, "RPBE": 0.011}, {"member": "Hf(0001)", "note": "Its own record lists a doubt.", "PBEsol": 0.012, "RPBE": 0.012}, {"member": "Re(0001)", "r²SCAN+rVV10": 0.018, "PBEsol": 0.017, "RPBE": 0.017}, {"member": "Os(0001)", "r²SCAN+rVV10": 0.01, "PBEsol": 0.012, "RPBE": 0.011}, {"member": "Ir(111)", "r²SCAN+rVV10": 0.02, "PBEsol": 0.02, "RPBE": 0.019}, {"member": "Pt(111)", "note": "Its own record lists a doubt.", "PBEsol": 0.026, "RPBE": 0.025}, {"member": "Au(111)", "r²SCAN+rVV10": 0.023, "PBEsol": 0.022, "RPBE": 0.02}]}, {"quantity": "adsorption energy, in eV", "methods_and_checks": ["Plane-wave PAW in the DFT code. Sites and paths were searched on a learned potential that was corrected to each member's first method, and were converged in every semilocal one, while any hybrid's values are single points. An adsorption energy is from the clean slab and the free atom, and is negative where the atom binds. Against 26 measured adsorption energies of metal atoms, nearly all on metals, r²SCAN+rVV10's median error is 26% (0.53 eV; always guessing the measured median gives 15%), and it binds too strongly in 21. That misses our mark of 10%."], "members": [{"member": "Mg(0001)", "note": "Its own record lists a doubt.", "r²SCAN+rVV10": -1.415, "PBEsol": -1.361, "RPBE": -1.173}, {"member": "Al(111)", "r²SCAN+rVV10": -1.576, "PBEsol": -1.524, "RPBE": -1.278}, {"member": "Ti(0001)", "note": "Its own record lists a doubt.", "PBEsol": -2.086, "r²SCAN+rVV10": -1.82, "RPBE": -1.675}, {"member": "Co(0001)", "note": "Its own record lists a doubt.", "RPBE": -1.906, "r²SCAN+rVV10": -2.426}, {"member": "fcc Co(111)", "note": "Its own record lists a doubt.", "RPBE": -1.964, "r²SCAN+rVV10": -2.497}, {"member": "Ni(111)", "note": "Its own record lists a doubt.", "RPBE": -2.023, "r²SCAN+rVV10": -2.38}, {"member": "Cu(111)", "note": "Its own record lists a doubt.", "r²SCAN+rVV10": -2.282, "PBEsol": -2.207, "RPBE": -1.809}, {"member": "Zn(0001)", "note": "Its own record lists a doubt.", "r²SCAN+rVV10": -1.205, "PBEsol": -1.127, "RPBE": -0.829}, {"member": "Zr(0001)", "note": "Its own record lists a doubt.", "PBEsol": -1.969, "r²SCAN+rVV10": -1.883, "RPBE": -1.668}, {"member": "Ru(0001)", "note": "Its own record lists a doubt.", "r²SCAN+rVV10": -2.574, "PBEsol": -2.523, "RPBE": -2.104}, {"member": "Rh(111)", "note": "Its own record lists a doubt.", "PBEsol": -2.58, "r²SCAN+rVV10": -2.611, "RPBE": -2.135}, {"member": "Pd(111)", "note": "Its own record lists a doubt.", "PBEsol": -2.716, "r²SCAN+rVV10": -2.741, "RPBE": -2.254}, {"member": "Ag(111)", "r²SCAN+rVV10": -1.958, "PBEsol": -1.983, "RPBE": -1.509}, {"member": "Hf(0001)", "note": "Its own record lists a doubt.", "PBEsol": -2.067, "r²SCAN+rVV10": -2.087, "RPBE": -1.768}, {"member": "Re(0001)", "r²SCAN+rVV10": -2.539, "PBEsol": -2.428, "RPBE": -2.064}, {"member": "Os(0001)", "r²SCAN+rVV10": -2.786, "PBEsol": -2.698, "RPBE": -2.311}, {"member": "Ir(111)", "r²SCAN+rVV10": -2.853, "PBEsol": -2.747, "RPBE": -2.348}, {"member": "Pt(111)", "note": "Its own record lists a doubt.", "r²SCAN+rVV10": -3.181, "PBEsol": -3.023, "RPBE": -2.638}, {"member": "Au(111)", "r²SCAN+rVV10": -2.478, "PBEsol": -2.447, "RPBE": -2.008}], "agreement": {"margin": 0.02, "all methods": {"on_each_member's_sign": {"agree": 19, "disagree": 0}, "on_each_pair's_order": {"agree": 161, "disagree": 5, "too_close_to_tell": 5}}, "RPBE against r²SCAN+rVV10": {"on_each_member's_sign": {"agree": 19, "disagree": 0}, "on_each_pair's_order": {"agree": 164, "disagree": 4, "too_close_to_tell": 3}, "mean_difference": 0.412, "mean_absolute_difference_as_percent_of_the_mean_size": 18.1, "mean_absolute_difference_in_changes_between_members_as_percent_of_their_mean_size": 21.4}, "PBEsol against r²SCAN+rVV10": {"on_each_member's_sign": {"agree": 16, "disagree": 0}, "on_each_pair's_order": {"agree": 114, "disagree": 2, "too_close_to_tell": 4}, "mean_difference": 0.0314, "mean_absolute_difference_as_percent_of_the_mean_size": 3.5, "mean_absolute_difference_in_changes_between_members_as_percent_of_their_mean_size": 14.6}}}]}